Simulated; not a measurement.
{"formula": "Sc3PdCu2In3", "space_group": "P-62m", "property": "electric field gradients and quadrupole couplings", "method": {"name": "r²SCAN", "program": "our DFT code", "known_error": "In our tests on 74 crystals, 83 quadrupole couplings of various elements lay typically 10% from the measured ones, and within 25% four times in five, though small ones can be far off."}, "notes": ["The gradients are for atoms at rest. Vzz is the tensor's principal value of largest size. A coupling is the size of eQVzz/h, for the isotope's tabulated quadrupole moment Q (Stone, IAEA, INDC(NDS)-0833, 2021).", "Spin–orbit coupling is left out, which can move the gradients at and beside In. In our tests it moved some heavy elements' by next to nothing, and Bi's in Bi₂Se₃ by over half.", "The gradient at Pd is what is left of large parts that cancel. In our repeats of gradients over 0.3 × 10²¹ V/m² that passed our other checks, our DFT code's and VASP's sizes differed by over a quarter at 3 of 36 sites of Pd and 12 of 55 of Pt."], "caution": "Some of these results are doubtful; see the notes after them.", "structure": {"cell": {"a": 7.456, "c": 3.522}, "sites": [["Sc", "3f", 0.3971, 0, 0], ["Pd", "1a", 0, 0, 0], ["Cu", "2d", "1/3", "2/3", 0.5], ["In", "3g", 0.7216, 0, 0.5]], "relaxed_in": "r²SCAN", "starting_structure": "a calculated one from the Open Quantum Materials Database"}, "values": {"sites": {"Sc": {"Vzz_1e21_V_per_m2": -0.3, "asymmetry": 0.72, "isotope": "45Sc", "quadrupole_coupling_size_MHz": 1.57, "highest_NQR_line_MHz": 0.318}, "Pd": {"Vzz_1e21_V_per_m2": 6.33, "asymmetry": 0.0, "isotope": "105Pd", "quadrupole_coupling_size_MHz": 101, "highest_NQR_line_MHz": 30.3}, "Cu": {"Vzz_1e21_V_per_m2": 3.44, "asymmetry": 0.0, "Vzz_axis": "along c", "isotope": "63Cu", "quadrupole_coupling_size_MHz": 18.3, "highest_NQR_line_MHz": 9.14}, "In": {"Vzz_1e21_V_per_m2": 6.39, "asymmetry": 0.54, "isotope": "115In", "quadrupole_coupling_size_MHz": 119, "highest_NQR_line_MHz": 19.4}}}, "ground_state": {"method": "r²SCAN", "program": "our DFT code", "energy_above_hull_meV_per_atom": 26, "magnetic_order": "none"}, "notes_on_the_results": {"notes": ["By Löwdin's projections, Cu's d orbitals hold 9.69 electrons, and dxy + dx²−y² − (dxz + dyz)/2 − dz² is −0.02, with z along the axis of Vzz. These counts move charge from anions to cations, so they compare only between sites with like neighbours, and to about 0.03 electron. A positive imbalance makes Vzz more positive, but uneven p orbitals, which aren't counted, often outweigh it.", "At Sc, Pd and In, a coarser mesh of k-points may change the gradient by up to a quarter, or by 0.04 × 10²¹ V/m² where it is small."]}, "run_times": {"this_property": ["Our DFT code, r²SCAN single point with electric field gradients (9 atoms, 2,783 k-points): 25 s on 16 vCPUs (AMD EPYC).", "Our DFT code, r²SCAN single point with electric field gradients (9 atoms, 1,458 k-points): 47 s on 4 vCPUs (AMD EPYC).", "Our DFT code, r²SCAN single point (9 atoms, 686 k-points): 29 s on 4 vCPUs (AMD EPYC).", "Together these used 12 vCPU-minutes."]}}